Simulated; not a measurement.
{"formula": "C6H8CdCl2N2", "space_group": "P2_1/m", "property": "vacancy", "of": {"defect": "Cl vacancy", "site": ["Cl", "2e", 0.1135, 0.25, 0.8499], "charge": 0}, "method": {"name": "r²SCAN+rVV10 supercell, relaxed in a fixed cell", "program": "dft", "known_error": "In 25 pure metals the vacancy's energy was 0.3 eV from the measured one on average and up to 1.1 eV off, and five vacancies other than O's in compounds with a gap were 0.2 to 1.1 eV too low; no alloy or metallic compound was checked, and of magnetic compounds only two oxides, whose O vacancies were 0.3 and 0.9 eV too high."}, "notes": ["It is in a supercell of 76 atoms that repeats every 9.7 Å.", "In the compound the chemical potential of Cl is at most its element's, and wherever it is lower, the vacancy costs less by as much.", "Only the neutral defect was calculated, though in a crystal with a gap a charged one may cost less.", "An element's sites are numbered in the order in which the structure lists them.", "The remaining notes are on the crystal's structure and ground state.", "The gap in r²SCAN+rVV10 is typically 20 to 30% too narrow, by our tests."], "structure": {"cell": {"a": 6.062, "b": 7.517, "c": 9.954, "beta": 107.63}, "sites": [["N", "4f", 0.3421, 0.0587, 0.1892], ["H", "4f", 0.1741, 0.0848, 0.6068], ["H", "4f", 0.2546, 0.5779, 0.4105], ["H", "4f", 0.4015, 0.5655, 0.2211], ["H", "4f", 0.459, 0.1149, 0.1467], ["Cd", "2a", 0, 0, 0], ["C", "4f", 0.2119, 0.1576, 0.5224], ["C", "4f", 0.2573, 0.0663, 0.4125], ["C", "4f", 0.3074, 0.1568, 0.3034], ["Cl", "2e", 0.1135, 0.25, 0.8499], ["Cl", "2e", 0.7607, 0.25, 0.0827]], "relaxed_in": "r²SCAN+rVV10", "starting_structure": "a measured one from the Crystallography Open Database"}, "values": {"formation_energy_with_its_atom_put_in_its_element_eV": 3.86, "the_same_with_no_atom_moved_eV": 4.15, "element_as": "Cl₂ molecules", "change_of_net_moment_muB": 1.0}, "ground_state": {"method": "r²SCAN+rVV10", "program": "dft", "energy_above_hull_meV_per_atom": 137, "magnetic_order": "none"}, "notes_on_the_results": {"notes": ["Of the sites that DFT relaxed, the cheapest is Cl1.", "Relaxing moves the nearest atoms: 2 Cd by 0.25 Å inwards; 4 H by 0.06 Å inwards on average. The distances that shorten by 0.4 Å or more, to under 3.6 Å, are 1 Cd–Cd from 3.76 to 3.12 Å, 2 Cl–H from 3.91 to 3.42 Å, 2 C–H from 3.67 to 3.27 Å and 1 H–H from 2.59 to 2.18 Å.", "The crystal's gap in r²SCAN+rVV10 is 3.44 eV, and the vacancy leaves 1.0 electrons in it, about 1.3 eV above the valence band, and 1.0 empty states in it, about 2.3 eV above the valence band.", "A learned potential (PET-OMat) gave DFT its first guesses. It also pushed the atoms around this vacancy to look for other minima, and the lowest that it reached in that way led DFT to the same energy as another starting structure. From the undistorted crystal, DFT reached the same energy. Also relaxed: Cl2, 0.17 eV higher (its largest move is Cd's 0.31 Å, its shortest new contact is Cd–Cd at 3.19 Å and its highest filled level lies about 1.4 eV above the valence band)."]}, "run_times": {"this_property": ["The learned potential PET-OMat, relaxations of a supercell with a vacancy (75 atoms, 2 defect positions): 3.3 min on 16 vCPUs (AMD EPYC).", "r²SCAN+rVV10 relaxation in a fixed cell, 13 runs (8 k-points): from 20 s (75 atoms, 8 steps) to 36 s (75 atoms, spin-polarised, 6 steps) on 16 vCPUs (AMD EPYC), summing to 5.6 min.", "r²SCAN+rVV10 single point, 16 runs: from 10 s (38 atoms, 36 k-points) to 29 s (75 atoms, 18 k-points, spin-polarised) on 16 vCPUs (AMD EPYC), summing to 5.0 min.", "r²SCAN+rVV10 single point (38 atoms, 16 k-points): 14 s on 4 vCPUs (AMD EPYC).", "Together these used 3.7 vCPU-hours.", "Its runs, timed or not, include those on the perfect crystal, but not any shared ones behind its element's energy."]}}